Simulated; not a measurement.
{"formula": "BiOI", "space_group": "P4/nmm", "property": "relaxed structure and ground state", "method": {"name": "SCAN", "program": "VASP 6.6.1", "in_general": "The crystal is relaxed with density functional theory in VASP, a plane-wave PAW code, using SCAN, a meta-GGA functional, with spin. DFT starts from a learned potential's guess (PET-MAD or PET-OMat) where that lies near the starting structure, and from the starting structure too where the guess goes far. A few collinear magnetic orders are tried wherever a moment survives, and the relaxation keeps the starting symmetry unless such an order lowers it. All this is at 0 K, for perfectly ordered crystals, without zero-point energy, spin–orbit coupling, a Hubbard U or long-range dispersion forces. VASP gives the energies, forces and stresses, and our own optimiser moves the atoms and the cell, with the stress corrected for the finite cutoff.", "caveats": ["Spin–orbit coupling, which is left out, may narrow this gap. In our tests on 266 insulators with bismuth, pooled over methods from PBE and r²SCAN to hybrids and G₀W₀, it took 0.45 eV off the gap in the median, and up to 1.7."]}, "values": {"volume_Å3_per_atom": 25.46, "density_g_per_cm3": 7.65, "formation_energy_eV_per_atom": -0.904, "band_gap_eV": 1.75, "least_direct_gap_eV": 2.07, "magnetic_order": "none"}, "structure": {"origin_choice": 2, "cell": {"a": 4.003, "c": 9.535}, "sites": [["Bi", "2c", 0.25, 0.25, 0.1281], ["O", "2a", 0.75, 0.25, 0], ["I", "2c", 0.25, 0.25, 0.6771]], "relaxed_in": "SCAN", "starting_structure": "a measured one from the Crystallography Open Database", "before_relaxation": {"space_group": "P4/nmm", "origin_choice": 2, "cell": {"a": 3.994, "c": 9.155}, "sites": [["Bi", "2c", 0.25, 0.25, 0.1336], ["O", "2a", 0.75, 0.25, 0], ["I", "2c", 0.25, 0.25, 0.6659]]}}, "measured": ["Measured at 295 K: a = 3.994 Å and c = 9.155 Å (Kandanapitiye et al., Inorganic Chemistry, 2014; COD 4341500). The relaxed volume is 4.6% larger. In the measured cell, the relaxed fractional coordinates put every atom within 0.11 Å of its measured place."], "notes_on_the_results": {"notes": ["Relaxed BiOI: space group P4/nmm, 6 atoms in the primitive cell, 25.46 Å³ per atom, 7.65 g/cm³", "Neighbours: Bi has 4 O at 2.34 Å and 4 I at 3.39 Å [BiO₄I₄ square antiprism]. O has 4 Bi at 2.34 Å. I has 4 Bi at 3.39 Å. The shortest Bi–Bi distance is 3.74 Å.", "The strongest bonds, judged by their lengths, form layers, and the shortest contact between those is I–I at 4.41 Å.", "Formation energy: −0.904 eV per atom, from rhombohedral Bi (space group R-3m), O₂ molecules and solid I₂ (space group Cmce).", "Magnetism: no moments survive from a start with parallel spins.", "Band gap (SCAN): 1.75 eV, indirect, from a point near k = (0.43, 0, 0.48) to a point near k = (0, 0, 0.22). The least direct gap is 2.07 eV, at Z. Spin–orbit coupling, which is left out, may narrow this gap. In our tests on 266 insulators with bismuth, pooled over methods from PBE and r²SCAN to hybrids and G₀W₀, it took 0.45 eV off the gap in the median, and up to 1.7. Here k is in the reciprocal axes of the conventional cell."]}, "run_times": {"this_calculation": ["VASP, SCAN single point (6 atoms, 32 k-points, spin-polarised, light settings): 71 s on 4 vCPUs (AMD EPYC).", "The learned potential PET-OMat, finite-difference Hessian to precondition DFT's relaxation, 2 runs (6 atoms): 11 to 16 s each on 4 vCPUs (Intel Xeon).", "VASP, SCAN relaxation, 2 runs (6 atoms, 3 steps): 2.6 min (32 k-points) and 4.4 min (128 k-points) on 4 vCPUs (AMD EPYC).", "VASP, SCAN single point with band energies (6 atoms, 64 k-points, bands at 91 k-points): 5.3 min on 4 vCPUs (AMD EPYC).", "Together these used 56 vCPU-minutes."]}}